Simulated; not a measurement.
{"formula": "Na2ZnSi", "space_group": "Cmcm", "property": "electric field gradients and quadrupole couplings", "method": {"name": "r²SCAN", "program": "dft", "known_error": "In our tests on 74 crystals, 83 quadrupole couplings of various elements lay typically 10% from the measured ones, and within 25% four times in five, though small ones can be far off."}, "notes": ["The gradients are for atoms at rest. Vzz is the tensor's principal value of largest size. A coupling is the size of eQVzz/h, for the isotope's tabulated quadrupole moment Q (Stone, IAEA, INDC(NDS)-0833, 2021)."], "caution": "Some of these results are doubtful; see the notes after them.", "structure": {"cell": {"a": 9.115, "b": 7.318, "c": 5.415}, "sites": [["Na", "8g", 0.1736, 0.3587, 0.25], ["Zn", "4a", 0, 0, 0], ["Si", "4c", 0, 0.7377, 0.25]], "relaxed_in": "r²SCAN", "starting_structure": "a calculated one, made by putting other elements into a structure from the Materials Project or the Crystallography Open Database and relaxing it with the learned potential PET-OMat"}, "values": {"sites": {"Na": {"Vzz_1e21_V_per_m2": -0.55, "asymmetry": 0.7, "Vzz_axis": "towards a neighbouring Si", "isotope": "23Na", "quadrupole_coupling_size_MHz": 1.37, "highest_NQR_line_MHz": 0.74}, "Zn": {"Vzz_1e21_V_per_m2": -14.3, "asymmetry": 0.03, "isotope": "67Zn", "quadrupole_coupling_size_MHz": 42.2, "highest_NQR_line_MHz": 12.7}, "Si": {"Vzz_1e21_V_per_m2": 0.59, "asymmetry": 0.29}}}, "ground_state": {"method": "r²SCAN", "program": "dft", "energy_above_hull_meV_per_atom": 0, "magnetic_order": "none"}, "notes_on_the_results": {"notes": ["At Zn and Si, a coarser mesh of k-points may change the gradient by up to a quarter, or by 0.04 × 10²¹ V/m² where it is small.", "The remaining notes are on the crystal's structure and ground state.", "The ground state's bands, in r²SCAN, touch or overlap only slightly, and that functional can close a real gap."]}, "run_times": {"this_property": ["r²SCAN single point with electric field gradients, 2 runs (8 atoms): 6 s (1,134 k-points) and 16 s (2,112 k-points) on 16 vCPUs."]}}